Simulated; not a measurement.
{"formula": "Pt2NiGe", "space_group": "I4/mcm", "property": "plasma frequency and Fermi velocity", "method": {"name": "r²SCAN", "program": "The DFT code and BoltzTraP2 26.3.1", "known_error": "In our tests on 28 metals, its plasma frequencies missed the measured ones by 13% in the median and were mostly too high, most of all in the magnets Fe and FeSn, at 1.7 and 2.6 times the measured."}, "notes": ["BoltzTraP2 interpolated the bands from 405 irreducible k-points. The sums over the Fermi surface are at 300 K, without spin–orbit coupling. The plasma frequency is Drude's, unscreened. All electrons are taken to have one mean free path λ, which isn't calculated. Correlations that make electrons heavier are left out.", "These are the figures of the magnetic order that is given, and can change much with that order."], "caution": "The crystal's structure or ground state is in some doubt; see the notes after the results.", "values": {"plasma_frequency_eV": 1.6, "rms_fermi_velocity_1e5_m_per_s": 2.66, "resistivity_times_mean_free_path_1e-16_ohm_m2": 55.9, "lowest_plasma_frequency_eV": 1.33, "highest_plasma_frequency_eV": 1.72, "resistivity_times_mean_free_path_along_best_axis_1e-16_ohm_m2": 47.6, "resistivity_times_mean_free_path_along_worst_axis_1e-16_ohm_m2": 86.2}, "structure": {"cell": {"a": 5.477, "c": 7.443}, "sites": [["Pt", "8h", 0.2238, 0.7238, 0], ["Ni", "4a", 0, 0, 0.25], ["Ge", "4b", 0, 0.5, 0.25]], "relaxed_in": "r²SCAN", "starting_structure": "a calculated one from the Open Quantum Materials Database"}, "ground_state": {"method": "r²SCAN", "program": "dft", "energy_above_hull_meV_per_atom": 54, "magnetic_order": "antiferromagnetic"}, "notes_on_the_results": {"notes": ["The plasma frequency is 1.72 eV in the ab plane and 1.33 along c, with a root mean square of 1.60.", "The resistivity times λ is 47.6 × 10⁻¹⁶ Ω m² in the ab plane and 86.2 along c, with a harmonic mean of 55.9.", "The remaining notes are on the crystal's structure and ground state.", "Another structure of this formula, one from the Materials Project in space group Fmmm, lies 38 meV per atom below the crystal.", "Only some starts reach its moments, and DFT often gives such a metal moments that the real one lacks, so this one's may not be real."]}, "run_times": {"this_property": ["r²SCAN single point with band energies, 5 runs (8 atoms, 9×9×9 k-mesh, spin-polarised): from 17 s (bands at 75 k-points) to 31 s (bands at 405 k-points) on 16 vCPUs (AMD EPYC), summing to 2.1 min.", "BoltzTraP2, band interpolation and Boltzmann transport, 3 runs (8 atoms, 12 bands): from 5 s (75 irreducible k-points) to 7 s (405 irreducible k-points) on 4 vCPUs (Intel Xeon), summing to 18 s.", "Together these used 36 vCPU-minutes."]}}